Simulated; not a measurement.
{"formula": "Ti2Nb", "space_group": "P2_1/m", "property": "orbital make-up of the electronic states", "method": {"name": "r²SCAN, with Löwdin's projections of the states", "program": "our DFT code", "known_error": "In our tests on 61 crystals, our DFT code and VASP agreed within 0.05 eV on a centre and 1 point on a share nine times in ten, but another choice of orbitals often changes a share by 10 to 60% of itself, and typically moves a centre by 0.1 eV, or by 0.3 for an early metal's d and 0.7 for a metal's p."}, "notes": ["Our DFT code projects the states on free atoms' orbitals, made orthogonal by Löwdin's method, and our own script averages over energy, so counts and shares are approximate.", "A shell's centre is the mean energy of the middle 80% of its filled states, over all its element's atoms, and its marks are the means around their 10% and 90% points. Its count includes its share of the bonds, so a formally empty shell has one too.", "Energies are from the Fermi level, and states are counted down to −17 eV. A shell may have gaps between its marks, so its centre is a mean and needn't be a level. Weight in a distant band can pull a mark far out, and the centre too.", "Densities of states are of both spins, and are converged to about 5%, except beside narrow peaks and in dips. Those at the Fermi level are averaged over about 0.1 eV, so beside a steep edge they take in its tail.", "The rest of the states lies in shells that aren't named, such as most elements' outer s, or in no orbital, as between the atoms. Most metals' empty p shells aren't projected on, so their neighbours' counts and shares take in part of that weight."], "caution": "The crystal's structure or ground state is in some doubt; see the notes after the results.", "values": {"filled_shells": {"Ti 3d": {"electrons_per_atom": 2.9, "centre_eV": -1.26, "lower_mark_eV": -2.7, "upper_mark_eV": -0.3}, "Nb 4d": {"electrons_per_atom": 4.5, "centre_eV": -1.65, "lower_mark_eV": -3.0, "upper_mark_eV": -0.4}}, "states_at_the_fermi_level_per_eV_per_atom": 1.17, "mean_states_per_eV_per_atom_in_ranges_from_the_fermi_level": {"−1.5 to 0 eV": 1.41, "−0.3 to 0 eV": 1.24, "0 to 0.3 eV": 1.32, "0 to 1.5 eV": 1.18}, "shares_at_the_fermi_level_percent": {"Ti 3d": 62, "Nb 4d": 25, "the rest": 13}, "states_at_the_fermi_level_per_eV_per_atom_of_its_element": {"Ti 3d": 1.08, "Nb 4d": 0.87}}, "structure": {"cell": {"a": 8.447, "b": 4.555, "c": 11.49, "beta": 107.91}, "sites": [["Ti", "2e", 0.0722, 0.25, 0.4668], ["Ti", "2e", 0.0776, 0.25, 0.9721], ["Ti", "2e", 0.4037, 0.25, 0.8664], ["Ti", "2e", 0.4092, 0.25, 0.36], ["Ti", "2e", 0.4072, 0.25, 0.614], ["Ti", "2e", 0.4144, 0.25, 0.1123], ["Ti", "2e", 0.7319, 0.25, 0.5564], ["Ti", "2e", 0.7341, 0.25, 0.8086], ["Nb", "2e", 0.0706, 0.25, 0.718], ["Nb", "2e", 0.0803, 0.25, 0.2246], ["Nb", "2e", 0.7443, 0.25, 0.0592], ["Nb", "2e", 0.7454, 0.25, 0.3119]], "relaxed_in": "r²SCAN", "starting_structure": "a calculated one from the Open Quantum Materials Database"}, "ground_state": {"method": "r²SCAN", "program": "our DFT code", "energy_above_hull_meV_per_atom": 60, "magnetic_order": "ferrimagnetic", "kind_of_order_is_decided_in_this_method": false}, "notes_on_the_results": {"notes": ["Within 1.5 eV of the Fermi level the density of states, per eV and atom and averaged over about 0.1 eV, is highest (1.63) at −0.90 eV. Within 1.5 eV of the Fermi level it is lowest (0.79) at +1.20 eV.", "The remaining notes are on the crystal's structure and ground state.", "DFT often gives a metal weak moments that the real one lacks, so this one's may not be real."]}, "run_times": {"this_property": ["Our DFT code, r²SCAN single point with density of states (24 atoms, 160 k-points, 720-point k-mesh for the density of states, spin-polarised): 21 min on 16 vCPUs (Intel Xeon)."]}}